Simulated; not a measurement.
{"material": "amorphous Hf₀.₆B₀.₄O₁.₈ on GaN", "family": "amorphous insulators on GaN and silicon carbide", "design": {"channel": "GaN", "host": "Hf", "guest": "B", "share": 0.4, "nitrogen": 0}, "what": "one periodic stack of amorphous Hf₀.₆B₀.₄O₁.₈ and GaN(0001), with two interfaces", "formula": "Ga120Hf24B16H18N120O81", "method": "Quenched from the melt with the learned potential PET-MAD, and partly relaxed in r²SCAN with the channel's inner planes held. The barriers use this stack's line-up, HSE06 edges for the channel, and dielectric-dependent PBE0 edges for the vibrating glass. The channel is two mirrored halves, whose backs are capped with hydrogen and face each other across a gap.", "check_against_measurements": {"summary": "Barriers for holes were compared with 18 photoemission values from three groups, mostly of simple oxides on GaN. A change of insulator within one group's values was 0.63 eV off, against 1.03 eV for predicting no change, but among the metal oxides alone it was hardly better than predicting no change. Barriers for electrons failed the same check (1.6 eV off, no better than no change), and oxynitrides, the interface's own dipole and the other properties are unchecked.", "properties": {"barrier for holes": {"bar": "missed, with an error in a change of 0.63 eV, where 0.5 was allowed and predicting no change gives 1.03", "least_change_taken_as_resolved": "0.65 eV"}}, "failed": {"barrier for electrons": "an error in a change of 1.63 eV, against a bar of 0.50 and 1.60 for predicting no change"}}, "known_limit": "Against 12 measured cases on GaN and SiC, ten of this method's conduction edges were within about 0.8 eV, as often high as low. MgO's was about 3 eV too low, and that of an oxide of Al and Ti 1.5 eV too high. So a change in the barrier for electrons between insulators was no better than predicting none.", "caveats": ["By our own rule, a cell is partly crystallised if its cations' strongest Bragg peak is over half a perfect crystal's. Glassy ones have 0.15 to 0.4 of it, and some lie between.", "The hybrid's gaps of these glasses can miss those of real films by about 2 eV either way. Silica's is 9.9 eV against a measured 8.9 (Afanas'ev and Stesmans, 2000), and MgO's barriers on GaN are 2.3 eV for holes and 0.1 for electrons, against a measured 1.2 and 2.8 (Supardan and colleagues, 2019)."], "against_photoemission": "This very pair wasn't compared. In the check's HfO₂ on GaN, the barrier for holes is 0.31 eV above the median of 2 series of measurements (whose values span 1.3 eV). This design may miss by another amount.", "quench_ps": 13.8, "partly_crystallised": false, "strongest_bragg_peak_of_the_cations": 0.241, "barriers_ev": {"electrons": 2.643, "holes": 1.214}, "r2scan_gap_at_one_k_point_ev": 2.274, "largest_force_left_ev_angstrom": 0.11, "structure_from_learned_potential": {"lattice_angstrom": [[9.567, 5.524, 0.0], [-9.567, 5.524, 0.0], [0.0, 0.0, 45.613]], "sites_fractional": [["Ga", 0.9935, 0.5001, 0.6155], ["Ga", 0.1625, 0.8325, 0.6149], ["Ga", 0.9966, 0.9989, 0.6121], ["Ga", 0.1646, 0.3372, 0.6126], ["Ga", 0.3257, 0.6661, 0.619], ["Ga", 0.3238, 0.1626, 0.6162], ["Ga", 0.4973, 0.5002, 0.6155], ["Ga", 0.6625, 0.8297, 0.6136], ["Ga", 0.4961, 0.0029, 0.6147], ["Ga", 0.6592, 0.3294, 0.6165], ["Ga", 0.8311, 0.6698, 0.6125], ["Ga", 0.8278, 0.161, 0.6143], ["N", 0.1626, 0.6641, 0.6012], ["N", 0.3284, 0.9993, 0.601], ["N", 0.1612, 0.1684, 0.5998], ["N", 0.3329, 0.5052, 0.6016], ["N", 0.4943, 0.8319, 0.6034], ["N", 0.4934, 0.3302, 0.6023], ["N", 0.6624, 0.6657, 0.5997], ["N", 0.8276, 0.9958, 0.599], ["N", 0.6649, 0.1673, 0.6008], ["N", 0.8254, 0.4968, 0.6017], ["N", 0.9988, 0.835, 0.5995], ["N", 0.9928, 0.3321, 0.6015], ["Ga", 0.1667, 0.6662, 0.5587], ["Ga", 0.3324, 0.0, 0.5584], ["Ga", 0.1666, 0.167, 0.5576], ["Ga", 0.3342, 0.5019, 0.5586], ["Ga", 0.4985, 0.8326, 0.5591], ["Ga", 0.4992, 0.3328, 0.559], ["Ga", 0.666, 0.6666, 0.5576], ["Ga", 0.8326, 0.9995, 0.5572], ["Ga", 0.6666, 0.1671, 0.5583], ["Ga", 0.8321, 0.4987, 0.5585], ["Ga", 0.0005, 0.8337, 0.5574], ["Ga", 0.9986, 0.3332, 0.5583], ["N", 0.0, 0.5, 0.5442], ["N", 0.1667, 0.8333, 0.5442], ["N", 0.0, 0.0, 0.5442], ["N", 0.1667, 0.3333, 0.5442], ["N", 0.3333, 0.6667, 0.5442], ["N", 0.3333, 0.1667, 0.5442], ["N", 0.5, 0.5, 0.5442], ["N", 0.6667, 0.8333, 0.5442], ["N", 0.5, 0.0, 0.5442], ["N", 0.6667, 0.3333, 0.5442], ["N", 0.8333, 0.6667, 0.5442], ["N", 0.8333, 0.1667, 0.5442], ["Ga", 0.0, 0.5, 0.5012], ["Ga", 0.1667, 0.8333, 0.5012], ["Ga", 0.0, 0.0, 0.5012], ["Ga", 0.1667, 0.3333, 0.5012], ["Ga", 0.3333, 0.6667, 0.5012], ["Ga", 0.3333, 0.1667, 0.5012], ["Ga", 0.5, 0.5, 0.5012], ["Ga", 0.6667, 0.8333, 0.5012], ["Ga", 0.5, 0.0, 0.5012], ["Ga", 0.6667, 0.3333, 0.5012], ["Ga", 0.8333, 0.6667, 0.5012], ["Ga", 0.8333, 0.1667, 0.5012], ["N", 0.1667, 0.6667, 0.4872], ["N", 0.3333, 1.0, 0.4872], ["N", 0.1667, 0.1667, 0.4872], ["N", 0.3333, 0.5, 0.4872], ["N", 0.5, 0.8333, 0.4872], ["N", 0.5, 0.3333, 0.4872], ["N", 0.6667, 0.6667, 0.4872], ["N", 0.8333, 1.0, 0.4872], ["N", 0.6667, 0.1667, 0.4872], ["N", 0.8333, 0.5, 0.4872], ["N", 0.0, 0.8333, 0.4872], ["N", 1.0, 0.3333, 0.4872], ["Ga", 0.1667, 0.6667, 0.4443], ["Ga", 0.3333, 1.0, 0.4443], ["Ga", 0.1667, 0.1667, 0.4443], ["Ga", 0.3333, 0.5, 0.4443], ["Ga", 0.5, 0.8333, 0.4443], ["Ga", 0.5, 0.3333, 0.4443], ["Ga", 0.6667, 0.6667, 0.4443], ["Ga", 0.8333, 1.0, 0.4443], ["Ga", 0.6667, 0.1667, 0.4443], ["Ga", 0.8333, 0.5, 0.4443], ["Ga", 0.0, 0.8333, 0.4443], ["Ga", 1.0, 0.3333, 0.4443], ["N", 0.0, 0.5, 0.4303], ["N", 0.1667, 0.8333, 0.4303], ["N", 0.0, 0.0, 0.4303], ["N", 0.1667, 0.3333, 0.4303], ["N", 0.3333, 0.6667, 0.4303], ["N", 0.3333, 0.1667, 0.4303], ["N", 0.5, 0.5, 0.4303], ["N", 0.6667, 0.8333, 0.4303], ["N", 0.5, 0.0, 0.4303], ["N", 0.6667, 0.3333, 0.4303], ["N", 0.8333, 0.6667, 0.4303], ["N", 0.8333, 0.1667, 0.4303], ["Ga", 0.0, 0.5, 0.3874], ["Ga", 0.1667, 0.8333, 0.3874], ["Ga", 0.0, 0.0, 0.3874], ["Ga", 0.1667, 0.3333, 0.3874], ["Ga", 0.3333, 0.6667, 0.3874], ["Ga", 0.3333, 0.1667, 0.3874], ["Ga", 0.5, 0.5, 0.3874], ["Ga", 0.6667, 0.8333, 0.3874], ["Ga", 0.5, 0.0, 0.3874], ["Ga", 0.6667, 0.3333, 0.3874], ["Ga", 0.8333, 0.6667, 0.3874], ["Ga", 0.8333, 0.1667, 0.3874], ["N", 0.1667, 0.6667, 0.3733], ["N", 0.3333, 1.0, 0.3733], ["N", 0.1667, 0.1667, 0.3733], ["N", 0.3333, 0.5, 0.3733], ["N", 0.5, 0.8333, 0.3733], ["N", 0.5, 0.3333, 0.3733], ["N", 0.6667, 0.6667, 0.3733], ["N", 0.8333, 1.0, 0.3733], ["N", 0.6667, 0.1667, 0.3733], ["N", 0.8333, 0.5, 0.3733], ["N", 0.0, 0.8333, 0.3733], ["N", 1.0, 0.3333, 0.3733], ["H", 0.3333, 1.0, 0.351], ["H", 0.1667, 0.1667, 0.351], ["H", 0.3333, 0.5, 0.351], ["H", 0.5, 0.8333, 0.351], ["H", 0.6667, 0.6667, 0.351], ["H", 0.6667, 0.1667, 0.351], ["H", 0.8333, 0.5, 0.351], ["H", 0.0, 0.8333, 0.351], ["H", 1.0, 0.3333, 0.351], ["Ga", 0.0012, 0.495, 0.0002], ["Ga", 0.1639, 0.8325, 0.9985], ["Ga", 0.997, 0.9947, 0.0014], ["Ga", 0.169, 0.3309, 0.0004], ["Ga", 0.3332, 0.6719, 0.9996], ["Ga", 0.333, 0.1702, 0.9994], ["Ga", 0.5088, 0.5047, 0.9978], ["Ga", 0.6659, 0.83, 0.0026], ["Ga", 0.5074, 0.0042, 0.0009], ["Ga", 0.671, 0.3343, 0.0], ["Ga", 0.8336, 0.6669, 0.0045], ["Ga", 0.8367, 0.1619, 0.0007], ["N", 0.1654, 0.6667, 0.0135], ["N", 0.334, 0.0008, 0.0117], ["N", 0.1634, 0.1627, 0.0145], ["N", 0.3377, 0.5034, 0.0115], ["N", 0.4993, 0.8319, 0.015], ["N", 0.5029, 0.336, 0.0131], ["N", 0.6645, 0.6643, 0.0164], ["N", 0.8318, 0.9953, 0.0151], ["N", 0.6745, 0.1705, 0.0148], ["N", 0.8387, 0.501, 0.0146], ["N", 0.0036, 0.8345, 0.0153], ["N", 0.0027, 0.331, 0.0144], ["Ga", 0.1665, 0.6668, 0.0566], ["Ga", 0.3331, 0.0001, 0.056], ["Ga", 0.1664, 0.1662, 0.0571], ["Ga", 0.3349, 0.5011, 0.0559], ["Ga", 0.4996, 0.8328, 0.0573], ["Ga", 0.5007, 0.3344, 0.0563], ["Ga", 0.6653, 0.6657, 0.0581], ["Ga", 0.8332, 0.9996, 0.0576], ["Ga", 0.6681, 0.1675, 0.0571], ["Ga", 0.8341, 0.4994, 0.0573], ["Ga", 0.0014, 0.8342, 0.0576], ["Ga", 0.0004, 0.333, 0.057], ["N", 0.0, 0.5, 0.071], ["N", 0.1667, 0.8333, 0.071], ["N", 0.0, 0.0, 0.071], ["N", 0.1667, 0.3333, 0.071], ["N", 0.3333, 0.6667, 0.071], ["N", 0.3333, 0.1667, 0.071], ["N", 0.5, 0.5, 0.071], ["N", 0.6667, 0.8333, 0.071], ["N", 0.5, 0.0, 0.071], ["N", 0.6667, 0.3333, 0.071], ["N", 0.8333, 0.6667, 0.071], ["N", 0.8333, 0.1667, 0.071], ["Ga", 0.0, 0.5, 0.1139], ["Ga", 0.1667, 0.8333, 0.1139], ["Ga", 0.0, 0.0, 0.1139], ["Ga", 0.1667, 0.3333, 0.1139], ["Ga", 0.3333, 0.6667, 0.1139], ["Ga", 0.3333, 0.1667, 0.1139], ["Ga", 0.5, 0.5, 0.1139], ["Ga", 0.6667, 0.8333, 0.1139], ["Ga", 0.5, 0.0, 0.1139], ["Ga", 0.6667, 0.3333, 0.1139], ["Ga", 0.8333, 0.6667, 0.1139], ["Ga", 0.8333, 0.1667, 0.1139], ["N", 0.1667, 0.6667, 0.1279], ["N", 0.3333, 1.0, 0.1279], ["N", 0.1667, 0.1667, 0.1279], ["N", 0.3333, 0.5, 0.1279], ["N", 0.5, 0.8333, 0.1279], ["N", 0.5, 0.3333, 0.1279], ["N", 0.6667, 0.6667, 0.1279], ["N", 0.8333, 1.0, 0.1279], ["N", 0.6667, 0.1667, 0.1279], ["N", 0.8333, 0.5, 0.1279], ["N", 0.0, 0.8333, 0.1279], ["N", 1.0, 0.3333, 0.1279], ["Ga", 0.1667, 0.6667, 0.1708], ["Ga", 0.3333, 1.0, 0.1708], ["Ga", 0.1667, 0.1667, 0.1708], ["Ga", 0.3333, 0.5, 0.1708], ["Ga", 0.5, 0.8333, 0.1708], ["Ga", 0.5, 0.3333, 0.1708], ["Ga", 0.6667, 0.6667, 0.1708], ["Ga", 0.8333, 1.0, 0.1708], ["Ga", 0.6667, 0.1667, 0.1708], ["Ga", 0.8333, 0.5, 0.1708], ["Ga", 0.0, 0.8333, 0.1708], ["Ga", 1.0, 0.3333, 0.1708], ["N", 0.0, 0.5, 0.1849], ["N", 0.1667, 0.8333, 0.1849], ["N", 0.0, 0.0, 0.1849], ["N", 0.1667, 0.3333, 0.1849], ["N", 0.3333, 0.6667, 0.1849], ["N", 0.3333, 0.1667, 0.1849], ["N", 0.5, 0.5, 0.1849], ["N", 0.6667, 0.8333, 0.1849], ["N", 0.5, 0.0, 0.1849], ["N", 0.6667, 0.3333, 0.1849], ["N", 0.8333, 0.6667, 0.1849], ["N", 0.8333, 0.1667, 0.1849], ["Ga", 0.0, 0.5, 0.2278], ["Ga", 0.1667, 0.8333, 0.2278], ["Ga", 0.0, 0.0, 0.2278], ["Ga", 0.1667, 0.3333, 0.2278], ["Ga", 0.3333, 0.6667, 0.2278], ["Ga", 0.3333, 0.1667, 0.2278], ["Ga", 0.5, 0.5, 0.2278], ["Ga", 0.6667, 0.8333, 0.2278], ["Ga", 0.5, 0.0, 0.2278], ["Ga", 0.6667, 0.3333, 0.2278], ["Ga", 0.8333, 0.6667, 0.2278], ["Ga", 0.8333, 0.1667, 0.2278], ["N", 0.1667, 0.6667, 0.2418], ["N", 0.3333, 1.0, 0.2418], ["N", 0.1667, 0.1667, 0.2418], ["N", 0.3333, 0.5, 0.2418], ["N", 0.5, 0.8333, 0.2418], ["N", 0.5, 0.3333, 0.2418], ["N", 0.6667, 0.6667, 0.2418], ["N", 0.8333, 1.0, 0.2418], ["N", 0.6667, 0.1667, 0.2418], ["N", 0.8333, 0.5, 0.2418], ["N", 0.0, 0.8333, 0.2418], ["N", 1.0, 0.3333, 0.2418], ["H", 0.3333, 1.0, 0.2642], ["H", 0.1667, 0.1667, 0.2642], ["H", 0.3333, 0.5, 0.2642], ["H", 0.5, 0.8333, 0.2642], ["H", 0.6667, 0.6667, 0.2642], ["H", 0.6667, 0.1667, 0.2642], ["H", 0.8333, 0.5, 0.2642], ["H", 0.0, 0.8333, 0.2642], ["H", 1.0, 0.3333, 0.2642], ["O", 0.4971, 0.2772, 0.724], ["O", 0.4683, 0.3198, 0.836], ["O", 0.1829, 0.009, 0.7411], ["Hf", 0.1287, 0.4783, 0.6826], ["O", 0.4038, 0.9977, 0.8634], ["O", 0.7625, 0.8186, 0.8397], ["Hf", 0.3219, 0.2213, 0.744], ["B", 0.4685, 0.9344, 0.8765], ["O", 0.7717, 0.7996, 0.7233], ["Hf", 0.6784, 0.6566, 0.6797], ["Hf", 0.9615, 0.9492, 0.7451], ["O", 0.2284, 0.7387, 0.8931], ["B", 0.2887, 0.2926, 0.9473], ["B", 0.913, 0.1551, 0.71], ["O", 0.8819, 0.3221, 0.8303], ["O", 0.2797, 0.3811, 0.7615], ["O", 0.2226, 0.5049, 0.8462], ["B", 0.6935, 0.6915, 0.952], ["Hf", 0.5903, 0.4276, 0.7994], ["Hf", 0.5266, 0.5164, 0.9099], ["O", 0.9884, 0.5042, 0.6565], ["O", 0.3001, 0.7967, 0.8262], ["O", 0.2571, 0.2734, 0.7086], ["B", 0.1625, 0.2816, 0.7774], ["O", 0.5498, 0.6058, 0.7161], ["Hf", 0.9226, 0.6442, 0.8073], ["O", 0.4664, 0.674, 0.9137], ["O", 0.772, 0.5493, 0.6989], ["O", 0.9771, 0.0734, 0.7107], ["O", 0.9971, 0.1274, 0.9195], ["O", 0.641, 0.2895, 0.6572], ["Hf", 0.3336, 0.3985, 0.8357], ["O", 0.4882, 0.5379, 0.8058], ["B", 0.9538, 0.0782, 0.9468], ["O", 0.4346, 0.5167, 0.8707], ["O", 0.6347, 0.1554, 0.696], ["O", 0.3459, 0.3569, 0.9217], ["O", 0.0982, 0.1514, 0.7661], ["O", 0.0279, 0.8351, 0.7119], ["O", 0.4988, 0.0323, 0.6544], ["O", 0.5106, 0.8122, 0.8089], ["O", 0.7771, 0.0857, 0.7197], ["O", 0.5649, 0.5554, 0.9574], ["O", 0.0307, 0.4771, 0.9597], ["O", 0.637, 0.4274, 0.9002], ["Hf", 0.9555, 0.801, 0.9301], ["Hf", 0.2639, 0.804, 0.7809], ["B", 0.6383, 0.7159, 0.7331], ["O", 0.1147, 0.6359, 0.7034], ["O", 0.864, 0.3754, 0.7356], ["O", 0.5248, 0.9561, 0.9032], ["Hf", 0.6695, 0.7687, 0.8007], ["O", 0.747, 0.6367, 0.7928], ["B", 0.5854, 0.1549, 0.667], ["O", 0.2072, 0.0169, 0.8401], ["O", 0.5748, 0.7273, 0.7583], ["O", 0.5603, 0.0066, 0.9637], ["O", 0.1888, 0.3242, 0.9597], ["O", 0.9427, 0.4875, 0.7829], ["O", 0.1687, 0.4981, 0.9112], ["O", 0.2905, 0.5646, 0.7122], ["B", 0.4286, 0.8107, 0.8302], ["Hf", 0.6916, 0.3587, 0.7152], ["O", 0.467, 0.8192, 0.8604], ["O", 0.7116, 0.4122, 0.7626], ["Hf", 0.1445, 0.6554, 0.9344], ["O", 0.3506, 0.7755, 0.7446], ["O", 0.33, 0.7239, 0.9589], ["O", 0.7566, 0.4453, 0.8245], ["O", 0.7142, 0.8472, 0.6558], ["B", 0.8257, 0.9857, 0.6554], ["O", 0.7364, 0.7114, 0.9211], ["Hf", 0.3587, 0.5923, 0.7527], ["O", 0.1147, 0.8013, 0.9579], ["Hf", 0.1551, 0.8233, 0.8603], ["O", 0.269, 0.1456, 0.6541], ["O", 0.8155, 0.6978, 0.966], ["O", 0.9025, 0.1537, 0.9625], ["Hf", 0.4238, 0.12, 0.8242], ["O", 0.9577, 0.7841, 0.841], ["O", 0.6635, 0.807, 0.9613], ["B", 0.8442, 0.4239, 0.7612], ["O", 0.3261, 0.2074, 0.9608], ["O", 0.8392, 0.9077, 0.7788], ["O", 0.8397, 0.6854, 0.6525], ["O", 0.9927, 0.2842, 0.6986], ["O", 0.9627, 0.0093, 0.6533], ["Hf", 0.0719, 0.4624, 0.8156], ["O", 0.1986, 0.2195, 0.8541], ["Hf", 0.1428, 0.1839, 0.6758], ["Hf", 0.0231, 0.3182, 0.9294], ["O", 0.2276, 0.5911, 0.7843], ["O", 0.3012, 0.6615, 0.6597], ["O", 0.945, 0.6124, 0.9215], ["O", 0.072, 0.8664, 0.8949], ["O", 0.0538, 0.6236, 0.8365], ["O", 0.9756, 0.9765, 0.9591], ["Hf", 0.3213, 0.6169, 0.8822], ["O", 0.9876, 0.0093, 0.8497], ["O", 0.8024, 0.095, 0.6532], ["O", 0.861, 0.3067, 0.9104], ["O", 0.1652, 0.351, 0.6533], ["O", 0.4224, 0.2548, 0.7838], ["Hf", 0.9889, 0.6787, 0.6791], ["O", 0.3804, 0.0018, 0.7895], ["O", 0.0732, 0.7769, 0.7804], ["O", 0.531, 0.534, 0.6546], ["O", 0.7012, 0.3518, 0.9613], ["O", 0.1331, 0.8096, 0.6538], ["O", 0.2792, 0.9206, 0.7066], ["B", 0.1304, 0.0828, 0.8483], ["Hf", 0.3394, 0.7814, 0.6993], ["B", 0.651, 0.042, 0.7062], ["O", 0.1432, 0.3237, 0.8044], ["B", 0.9005, 0.8717, 0.8437], ["O", 0.5502, 0.9102, 0.7029], ["Hf", 0.5227, 0.851, 0.9388], ["B", 0.7579, 0.3182, 0.8275], ["O", 0.6307, 0.1999, 0.8245], ["Hf", 0.777, 0.4162, 0.9234], ["B", 0.1682, 0.9184, 0.7185]]}, "structure_after_r2scan": {"lattice_angstrom": [[9.567, 5.524, 0.0], [-9.567, 5.524, 0.0], [0.0, 0.0, 45.613]], "sites_fractional": [["Ga", 0.9962, 0.4987, 0.6161], ["Ga", 0.1639, 0.8313, 0.6147], ["Ga", 0.9986, 0.9993, 0.6125], ["Ga", 0.1665, 0.3359, 0.6129], ["Ga", 0.3276, 0.6652, 0.6184], ["Ga", 0.3251, 0.1615, 0.6163], ["Ga", 0.4995, 0.4995, 0.6158], ["Ga", 0.6646, 0.8291, 0.6138], ["Ga", 0.4976, 0.0018, 0.6149], ["Ga", 0.6611, 0.3281, 0.6169], ["Ga", 0.8334, 0.6696, 0.6131], ["Ga", 0.8289, 0.1601, 0.6143], ["N", 0.1639, 0.6627, 0.6011], ["N", 0.3304, 0.9986, 0.601], ["N", 0.1628, 0.1677, 0.5998], ["N", 0.335, 0.504, 0.6016], ["N", 0.4967, 0.8315, 0.6032], ["N", 0.4955, 0.3295, 0.6026], ["N", 0.6646, 0.6651, 0.6], ["N", 0.8294, 0.9953, 0.599], ["N", 0.6662, 0.1665, 0.6009], ["N", 0.8278, 0.4963, 0.6022], ["N", 0.0002, 0.8351, 0.5997], ["N", 0.9947, 0.3311, 0.6016], ["Ga", 0.1667, 0.6659, 0.5587], ["Ga", 0.3326, 1.0, 0.5585], ["Ga", 0.1667, 0.1669, 0.5577], ["Ga", 0.3345, 0.5017, 0.5587], ["Ga", 0.4989, 0.8326, 0.5591], ["Ga", 0.4994, 0.3327, 0.5592], ["Ga", 0.6663, 0.6665, 0.5578], ["Ga", 0.8329, 0.9994, 0.5572], ["Ga", 0.6667, 0.167, 0.5583], ["Ga", 0.8324, 0.4987, 0.5588], ["Ga", 0.0005, 0.8338, 0.5575], ["Ga", 0.999, 0.3332, 0.5585], ["N", 0.0, 0.5, 0.5442], ["N", 0.1667, 0.8333, 0.5442], ["N", 0.0, 0.0, 0.5442], ["N", 0.1667, 0.3333, 0.5442], ["N", 0.3333, 0.6667, 0.5442], ["N", 0.3333, 0.1667, 0.5442], ["N", 0.5, 0.5, 0.5442], ["N", 0.6667, 0.8333, 0.5442], ["N", 0.5, 0.0, 0.5442], ["N", 0.6667, 0.3333, 0.5442], ["N", 0.8333, 0.6667, 0.5442], ["N", 0.8333, 0.1667, 0.5442], ["Ga", 0.0, 0.5, 0.5012], ["Ga", 0.1667, 0.8333, 0.5012], ["Ga", 0.0, 0.0, 0.5012], ["Ga", 0.1667, 0.3333, 0.5012], ["Ga", 0.3333, 0.6667, 0.5012], ["Ga", 0.3333, 0.1667, 0.5012], ["Ga", 0.5, 0.5, 0.5012], ["Ga", 0.6667, 0.8333, 0.5012], ["Ga", 0.5, 0.0, 0.5012], ["Ga", 0.6667, 0.3333, 0.5012], ["Ga", 0.8333, 0.6667, 0.5012], ["Ga", 0.8333, 0.1667, 0.5012], ["N", 0.1667, 0.6667, 0.4872], ["N", 0.3333, 1.0, 0.4872], ["N", 0.1667, 0.1667, 0.4872], ["N", 0.3333, 0.5, 0.4872], ["N", 0.5, 0.8333, 0.4872], ["N", 0.5, 0.3333, 0.4872], ["N", 0.6667, 0.6667, 0.4872], ["N", 0.8333, 1.0, 0.4872], ["N", 0.6667, 0.1667, 0.4872], ["N", 0.8333, 0.5, 0.4872], ["N", 0.0, 0.8333, 0.4872], ["N", 1.0, 0.3333, 0.4872], ["Ga", 0.1667, 0.6667, 0.4443], ["Ga", 0.3333, 1.0, 0.4443], ["Ga", 0.1667, 0.1667, 0.4443], ["Ga", 0.3333, 0.5, 0.4443], ["Ga", 0.5, 0.8333, 0.4443], ["Ga", 0.5, 0.3333, 0.4443], ["Ga", 0.6667, 0.6667, 0.4443], ["Ga", 0.8333, 1.0, 0.4443], ["Ga", 0.6667, 0.1667, 0.4443], ["Ga", 0.8333, 0.5, 0.4443], ["Ga", 0.0, 0.8333, 0.4443], ["Ga", 1.0, 0.3333, 0.4443], ["N", 0.0, 0.5, 0.4303], ["N", 0.1667, 0.8333, 0.4303], ["N", 0.0, 0.0, 0.4303], ["N", 0.1667, 0.3333, 0.4303], ["N", 0.3333, 0.6667, 0.4303], ["N", 0.3333, 0.1667, 0.4303], ["N", 0.5, 0.5, 0.4303], ["N", 0.6667, 0.8333, 0.4303], ["N", 0.5, 0.0, 0.4303], ["N", 0.6667, 0.3333, 0.4303], ["N", 0.8333, 0.6667, 0.4303], ["N", 0.8333, 0.1667, 0.4303], ["Ga", 0.0, 0.5, 0.3874], ["Ga", 0.1667, 0.8333, 0.3874], ["Ga", 0.0, 0.0, 0.3874], ["Ga", 0.1667, 0.3333, 0.3874], ["Ga", 0.3333, 0.6667, 0.3874], ["Ga", 0.3333, 0.1667, 0.3874], ["Ga", 0.5, 0.5, 0.3874], ["Ga", 0.6667, 0.8333, 0.3874], ["Ga", 0.5, 0.0, 0.3874], ["Ga", 0.6667, 0.3333, 0.3874], ["Ga", 0.8333, 0.6667, 0.3874], ["Ga", 0.8333, 0.1667, 0.3874], ["N", 0.1667, 0.6667, 0.3733], ["N", 0.3333, 1.0, 0.3733], ["N", 0.1667, 0.1667, 0.3733], ["N", 0.3333, 0.5, 0.3733], ["N", 0.5, 0.8333, 0.3733], ["N", 0.5, 0.3333, 0.3733], ["N", 0.6667, 0.6667, 0.3733], ["N", 0.8333, 1.0, 0.3733], ["N", 0.6667, 0.1667, 0.3733], ["N", 0.8333, 0.5, 0.3733], ["N", 0.0, 0.8333, 0.3733], ["N", 1.0, 0.3333, 0.3733], ["H", 0.3333, 1.0, 0.351], ["H", 0.1667, 0.1667, 0.351], ["H", 0.3333, 0.5, 0.351], ["H", 0.5, 0.8333, 0.351], ["H", 0.6667, 0.6667, 0.351], ["H", 0.6667, 0.1667, 0.351], ["H", 0.8333, 0.5, 0.351], ["H", 0.0, 0.8333, 0.351], ["H", 1.0, 0.3333, 0.351], ["Ga", 0.0024, 0.4963, 0.9996], ["Ga", 0.1644, 0.8337, 0.9982], ["Ga", 0.9984, 0.9968, 0.0011], ["Ga", 0.1704, 0.3327, 0.0002], ["Ga", 0.3345, 0.674, 0.9989], ["Ga", 0.334, 0.1716, 0.9992], ["Ga", 0.5103, 0.5066, 0.9978], ["Ga", 0.6671, 0.8315, 0.0026], ["Ga", 0.5076, 0.0055, 0.0007], ["Ga", 0.6721, 0.3358, 0.9997], ["Ga", 0.8349, 0.6684, 0.0043], ["Ga", 0.8378, 0.1637, 0.0004], ["N", 0.1665, 0.6682, 0.0132], ["N", 0.3345, 0.002, 0.0117], ["N", 0.1647, 0.1646, 0.0145], ["N", 0.339, 0.5054, 0.0115], ["N", 0.5004, 0.8333, 0.0148], ["N", 0.5042, 0.3374, 0.0131], ["N", 0.6662, 0.6662, 0.0165], ["N", 0.8332, 0.9972, 0.015], ["N", 0.6754, 0.1717, 0.0145], ["N", 0.8402, 0.5025, 0.0143], ["N", 0.0048, 0.8365, 0.0151], ["N", 0.004, 0.3327, 0.0142], ["Ga", 0.1665, 0.667, 0.0563], ["Ga", 0.3331, 0.0002, 0.0559], ["Ga", 0.1664, 0.1664, 0.057], ["Ga", 0.3351, 0.5015, 0.0557], ["Ga", 0.4996, 0.8329, 0.0572], ["Ga", 0.5009, 0.3346, 0.0562], ["Ga", 0.6655, 0.666, 0.0581], ["Ga", 0.8334, 0.9998, 0.0575], ["Ga", 0.6682, 0.1677, 0.0569], ["Ga", 0.8344, 0.4996, 0.057], ["Ga", 0.0016, 0.8345, 0.0575], ["Ga", 0.0006, 0.3333, 0.0568], ["N", 0.0, 0.5, 0.071], ["N", 0.1667, 0.8333, 0.071], ["N", 0.0, 0.0, 0.071], ["N", 0.1667, 0.3333, 0.071], ["N", 0.3333, 0.6667, 0.071], ["N", 0.3333, 0.1667, 0.071], ["N", 0.5, 0.5, 0.071], ["N", 0.6667, 0.8333, 0.071], ["N", 0.5, 0.0, 0.071], ["N", 0.6667, 0.3333, 0.071], ["N", 0.8333, 0.6667, 0.071], ["N", 0.8333, 0.1667, 0.071], ["Ga", 0.0, 0.5, 0.1139], ["Ga", 0.1667, 0.8333, 0.1139], ["Ga", 0.0, 0.0, 0.1139], ["Ga", 0.1667, 0.3333, 0.1139], ["Ga", 0.3333, 0.6667, 0.1139], ["Ga", 0.3333, 0.1667, 0.1139], ["Ga", 0.5, 0.5, 0.1139], ["Ga", 0.6667, 0.8333, 0.1139], ["Ga", 0.5, 0.0, 0.1139], ["Ga", 0.6667, 0.3333, 0.1139], ["Ga", 0.8333, 0.6667, 0.1139], ["Ga", 0.8333, 0.1667, 0.1139], ["N", 0.1667, 0.6667, 0.1279], ["N", 0.3333, 1.0, 0.1279], ["N", 0.1667, 0.1667, 0.1279], ["N", 0.3333, 0.5, 0.1279], ["N", 0.5, 0.8333, 0.1279], ["N", 0.5, 0.3333, 0.1279], ["N", 0.6667, 0.6667, 0.1279], ["N", 0.8333, 1.0, 0.1279], ["N", 0.6667, 0.1667, 0.1279], ["N", 0.8333, 0.5, 0.1279], ["N", 0.0, 0.8333, 0.1279], ["N", 1.0, 0.3333, 0.1279], ["Ga", 0.1667, 0.6667, 0.1708], ["Ga", 0.3333, 1.0, 0.1708], ["Ga", 0.1667, 0.1667, 0.1708], ["Ga", 0.3333, 0.5, 0.1708], ["Ga", 0.5, 0.8333, 0.1708], ["Ga", 0.5, 0.3333, 0.1708], ["Ga", 0.6667, 0.6667, 0.1708], ["Ga", 0.8333, 1.0, 0.1708], ["Ga", 0.6667, 0.1667, 0.1708], ["Ga", 0.8333, 0.5, 0.1708], ["Ga", 0.0, 0.8333, 0.1708], ["Ga", 1.0, 0.3333, 0.1708], ["N", 0.0, 0.5, 0.1849], ["N", 0.1667, 0.8333, 0.1849], ["N", 0.0, 0.0, 0.1849], ["N", 0.1667, 0.3333, 0.1849], ["N", 0.3333, 0.6667, 0.1849], ["N", 0.3333, 0.1667, 0.1849], ["N", 0.5, 0.5, 0.1849], ["N", 0.6667, 0.8333, 0.1849], ["N", 0.5, 0.0, 0.1849], ["N", 0.6667, 0.3333, 0.1849], ["N", 0.8333, 0.6667, 0.1849], ["N", 0.8333, 0.1667, 0.1849], ["Ga", 0.0, 0.5, 0.2278], ["Ga", 0.1667, 0.8333, 0.2278], ["Ga", 0.0, 0.0, 0.2278], ["Ga", 0.1667, 0.3333, 0.2278], ["Ga", 0.3333, 0.6667, 0.2278], ["Ga", 0.3333, 0.1667, 0.2278], ["Ga", 0.5, 0.5, 0.2278], ["Ga", 0.6667, 0.8333, 0.2278], ["Ga", 0.5, 0.0, 0.2278], ["Ga", 0.6667, 0.3333, 0.2278], ["Ga", 0.8333, 0.6667, 0.2278], ["Ga", 0.8333, 0.1667, 0.2278], ["N", 0.1667, 0.6667, 0.2418], ["N", 0.3333, 1.0, 0.2418], ["N", 0.1667, 0.1667, 0.2418], ["N", 0.3333, 0.5, 0.2418], ["N", 0.5, 0.8333, 0.2418], ["N", 0.5, 0.3333, 0.2418], ["N", 0.6667, 0.6667, 0.2418], ["N", 0.8333, 1.0, 0.2418], ["N", 0.6667, 0.1667, 0.2418], ["N", 0.8333, 0.5, 0.2418], ["N", 0.0, 0.8333, 0.2418], ["N", 1.0, 0.3333, 0.2418], ["H", 0.3333, 1.0, 0.2642], ["H", 0.1667, 0.1667, 0.2642], ["H", 0.3333, 0.5, 0.2642], ["H", 0.5, 0.8333, 0.2642], ["H", 0.6667, 0.6667, 0.2642], ["H", 0.6667, 0.1667, 0.2642], ["H", 0.8333, 0.5, 0.2642], ["H", 0.0, 0.8333, 0.2642], ["H", 1.0, 0.3333, 0.2642], ["O", 0.5073, 0.2754, 0.7236], ["O", 0.4805, 0.329, 0.8355], ["O", 0.2035, 0.0187, 0.7381], ["Hf", 0.1405, 0.4789, 0.6834], ["O", 0.4417, 0.0231, 0.8618], ["O", 0.7722, 0.8299, 0.8399], ["Hf", 0.3328, 0.2294, 0.7432], ["B", 0.4889, 0.9465, 0.8755], ["O", 0.789, 0.7992, 0.725], ["Hf", 0.6836, 0.6551, 0.68], ["Hf", 0.9793, 0.9439, 0.7468], ["O", 0.2334, 0.745, 0.8927], ["B", 0.2898, 0.2939, 0.9473], ["B", 0.9261, 0.1516, 0.7111], ["O", 0.8927, 0.3327, 0.8284], ["O", 0.2878, 0.3912, 0.7601], ["O", 0.2344, 0.5168, 0.8451], ["B", 0.6956, 0.6935, 0.9523], ["Hf", 0.6017, 0.4354, 0.7989], ["Hf", 0.5288, 0.519, 0.9101], ["O", 0.9957, 0.5006, 0.6571], ["O", 0.3101, 0.8159, 0.8254], ["O", 0.2745, 0.285, 0.7074], ["B", 0.1774, 0.2889, 0.777], ["O", 0.5638, 0.608, 0.7178], ["Hf", 0.9315, 0.6559, 0.8054], ["O", 0.4682, 0.6765, 0.9139], ["O", 0.7791, 0.547, 0.6984], ["O", 0.9928, 0.0727, 0.7131], ["O", 0.9973, 0.1297, 0.9193], ["O", 0.6454, 0.2851, 0.6576], ["Hf", 0.3457, 0.4076, 0.8351], ["O", 0.498, 0.5466, 0.8052], ["B", 0.9553, 0.0824, 0.9467], ["O", 0.4403, 0.5214, 0.8708], ["O", 0.644, 0.1516, 0.6961], ["O", 0.3481, 0.359, 0.9218], ["O", 0.1207, 0.156, 0.7671], ["O", 0.0426, 0.8354, 0.7114], ["O", 0.5021, 0.028, 0.6548], ["O", 0.5168, 0.8198, 0.8085], ["O", 0.7887, 0.0825, 0.7194], ["O", 0.567, 0.5575, 0.9577], ["O", 0.0341, 0.48, 0.9592], ["O", 0.6387, 0.4304, 0.9], ["Hf", 0.9569, 0.8047, 0.9298], ["Hf", 0.2712, 0.8174, 0.7794], ["B", 0.6539, 0.7211, 0.7342], ["O", 0.1263, 0.6379, 0.7031], ["O", 0.8737, 0.3774, 0.7352], ["O", 0.5421, 0.962, 0.9025], ["Hf", 0.6805, 0.7801, 0.8006], ["O", 0.7549, 0.646, 0.792], ["B", 0.5911, 0.1502, 0.6674], ["O", 0.2196, 0.0234, 0.8411], ["O", 0.5894, 0.7409, 0.7583], ["O", 0.5563, 0.0067, 0.9633], ["O", 0.1897, 0.3253, 0.9596], ["O", 0.9563, 0.5021, 0.7813], ["O", 0.1705, 0.5024, 0.9102], ["O", 0.3053, 0.5724, 0.7122], ["B", 0.4345, 0.82, 0.8296], ["Hf", 0.7, 0.3567, 0.7146], ["O", 0.4704, 0.8226, 0.8599], ["O", 0.7232, 0.4201, 0.7619], ["Hf", 0.147, 0.6596, 0.9336], ["O", 0.3603, 0.7857, 0.744], ["O", 0.3316, 0.7253, 0.9583], ["O", 0.7726, 0.462, 0.824], ["O", 0.7175, 0.8454, 0.6557], ["B", 0.8269, 0.9852, 0.6556], ["O", 0.7368, 0.7127, 0.9212], ["Hf", 0.3722, 0.6049, 0.7529], ["O", 0.1174, 0.8048, 0.9577], ["Hf", 0.1571, 0.8251, 0.8593], ["O", 0.2684, 0.141, 0.654], ["O", 0.8182, 0.7014, 0.966], ["O", 0.9027, 0.1571, 0.9622], ["Hf", 0.4366, 0.1296, 0.8235], ["O", 0.9666, 0.7936, 0.8395], ["O", 0.6652, 0.8092, 0.9614], ["B", 0.8555, 0.4323, 0.7602], ["O", 0.3267, 0.2082, 0.9607], ["O", 0.8563, 0.9152, 0.7799], ["O", 0.8456, 0.6867, 0.6529], ["O", 0.0059, 0.2795, 0.699], ["O", 0.9649, 0.0127, 0.6535], ["Hf", 0.0851, 0.4727, 0.8143], ["O", 0.2114, 0.2282, 0.8533], ["Hf", 0.1489, 0.184, 0.6769], ["Hf", 0.0258, 0.3227, 0.9287], ["O", 0.2383, 0.6058, 0.784], ["O", 0.3079, 0.66, 0.6591], ["O", 0.9459, 0.6147, 0.9217], ["O", 0.0706, 0.864, 0.8943], ["O", 0.0648, 0.6355, 0.8345], ["O", 0.9782, 0.9812, 0.9591], ["Hf", 0.3269, 0.623, 0.8818], ["O", 0.9999, 0.0184, 0.8501], ["O", 0.8003, 0.0921, 0.653], ["O", 0.8646, 0.3113, 0.9097], ["O", 0.1706, 0.3494, 0.6534], ["O", 0.431, 0.268, 0.7833], ["Hf", 0.9949, 0.6754, 0.6795], ["O", 0.3876, 0.0136, 0.7877], ["O", 0.0787, 0.7955, 0.7778], ["O", 0.5375, 0.5331, 0.6548], ["O", 0.7049, 0.3552, 0.9611], ["O", 0.1354, 0.8044, 0.6534], ["O", 0.2923, 0.9252, 0.7031], ["B", 0.1429, 0.0905, 0.8486], ["Hf", 0.3511, 0.7852, 0.698], ["B", 0.663, 0.0392, 0.7058], ["O", 0.1548, 0.3333, 0.8035], ["B", 0.9102, 0.882, 0.8435], ["O", 0.5633, 0.9069, 0.7021], ["Hf", 0.5279, 0.8547, 0.9383], ["B", 0.7719, 0.3335, 0.8249], ["O", 0.6433, 0.2206, 0.8189], ["Hf", 0.7785, 0.4183, 0.923], ["B", 0.1839, 0.9241, 0.7161]]}, "definitions": "The barrier for holes is the channel's valence edge less the insulator's, and that for electrons is the insulator's conduction edge less the channel's. By our own rule, the glass's valence edge passes over one filled level for every 20 anions, which in oxides usually puts it 0.2 to 0.7 eV under the highest, and with nitrogen can put it further. Its conduction edge passes over up to as many empty levels that are spread over fewer than ten atoms.", "run_times": ["r²SCAN and HSE06 on the channel's crystal (4 atoms): 11 s on 16 vCPUs (Intel Xeon).", "melt, quench and vibrations of the glass with PET-MAD, 6 runs (112 atoms): 1,293 to 2,456 s each on 4 vCPUs (AMD EPYC, Intel Xeon).", "r²SCAN relaxation of the glass in the DFT code, 6 runs (112 atoms): 254 to 1,064 s each on 16 vCPUs (AMD EPYC, Intel Xeon).", "levels of the glass in the DFT code, once with HSE06 and twice with dielectric-dependent PBE0, 6 runs (112 atoms): 406 to 943 s each on 16 vCPUs (AMD EPYC, Intel Xeon).", "melt and quench of the insulator on the channel with PET-MAD, 10 runs (289 atoms): 591 to 1,967 s each on 16 vCPUs (AMD EPYC, Intel Xeon).", "r²SCAN relaxation of the stack in the DFT code, 10 runs (379 atoms): 438 to 1,733 s each on 16 vCPUs (Intel Xeon)."]}